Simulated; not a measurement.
{"formula": "Ba2AgO2F2", "space_group": "I4/mmm", "property": "plasma frequency and Fermi velocity", "method": {"name": "r²SCAN", "program": "The DFT code and BoltzTraP2 26.3.1", "known_error": "In our tests on 28 metals, its plasma frequencies missed the measured ones by 13% in the median and were mostly too high, most of all in the magnets Fe and FeSn, at 1.7 and 2.6 times the measured."}, "notes": ["BoltzTraP2 interpolated the bands from 387 irreducible k-points. The sums over the Fermi surface are at 300 K, without spin–orbit coupling. The plasma frequency is Drude's, unscreened. All electrons are taken to have one mean free path λ, which isn't calculated. Correlations that make electrons heavier are left out."], "caution": "Some of these results are doubtful; see the notes after them.", "structure": {"cell": {"a": 4.294, "c": 13.651}, "sites": [["Ag", "2a", 0, 0, 0], ["Ba", "4e", 0, 0, 0.3651], ["O", "4c", 0, 0.5, 0], ["F", "4d", 0, 0.5, 0.25]], "relaxed_in": "r²SCAN", "starting_structure": "a calculated one, made by putting other elements into a structure from the Materials Project or the Crystallography Open Database and relaxing it with the learned potential PET-OMat"}, "values": {"plasma_frequency_eV": 3.11, "rms_fermi_velocity_1e5_m_per_s": 8.87, "resistivity_times_mean_free_path_1e-16_ohm_m2": 44.9, "lowest_plasma_frequency_eV": 0.01, "highest_plasma_frequency_eV": 3.81, "resistivity_times_mean_free_path_along_best_axis_1e-16_ohm_m2": 29.9, "resistivity_times_mean_free_path_along_worst_axis_1e-16_ohm_m2": null}, "ground_state": {"method": "r²SCAN", "program": "dft", "energy_above_hull_meV_per_atom": 10, "magnetic_order": "none"}, "notes_on_the_results": {"notes": ["The plasma frequency is 3.81 eV in the ab plane and 0.01 along c, with a root mean square of 3.11. On their own k-mesh, these sums have 0.085 states per eV and atom at the Fermi level.", "The resistivity times λ is 29.9 × 10⁻¹⁶ Ω m² in the ab plane and over 100000 along c, with a harmonic mean of 44.9. A product of over 999 isn't given as a value, since it is only rough, and the k-mesh's noise can make it far too low.", "A plasma frequency under 0.2 eV may be mostly the k-mesh's noise.", "The remaining notes are on the crystal's structure and ground state.", "By the formula's charges, there are holes on its Ag or its anions, which r²SCAN may spread too far. So the real crystal may have moments or a gap, as most other salts with such holes do in our calculations."]}, "run_times": {"this_property": ["r²SCAN single point with band energies, 2 runs (7 atoms, 400 k-points): 14 s (bands at 65 k-points) and 18 s (bands at 161 k-points) on 4 vCPUs (AMD EPYC).", "r²SCAN single point with band energies, 3 runs (7 atoms, 400 k-points): from 7 s (bands at 387 k-points) to 8 s (bands at 320 k-points) on 16 vCPUs (AMD EPYC), summing to 23 s.", "BoltzTraP2, band interpolation and Boltzmann transport, 3 runs (7 atoms, 1 band): from 3 s (65 irreducible k-points) to 4 s (387 irreducible k-points) on 4 vCPUs (AMD EPYC), summing to 10 s.", "Together these used 8.9 vCPU-minutes."]}}